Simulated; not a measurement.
{"formula": "CaMgAg2", "space_group": "P4/mmm", "property": "relaxed structure and formation energy", "method": {"name": "r²SCAN", "program": "dft", "known_error": "On alloys and other crystals with few anions or none in our tests, it missed measured formation enthalpies by 0.05 eV per atom and volumes by 1.5% on average. Its competing phases and elements may have used any of our builds. Put on one zero, their energies agreed within 0.13 meV per atom in nine of ten, but about one magnetic run in fifty ended in another state."}, "notes": ["A learned potential took the relaxation's first steps, and DFT finished it. No distortion of lower symmetry was looked for, except any that an order of spins or orbitals brings, so the crystal may be unstable against one.", "The hull is built from a list of measured and predicted phases of these elements, in the same method. Most of those were relaxed by a learned potential and then loosely by DFT, which in a few left the potential's cell as it was.", "In our tests the cohesive energies of 22 transition metals missed by 0.4 eV per atom on average, and a compound carries its elements' errors in proportion.", "The states at the Fermi level are averaged over about 0.1 eV.", "The formation energy is relative to fcc Ca, hcp Mg and fcc Ag.", "Our list of phases has no other structure of this formula, so none was compared."], "structure": {"cell": {"a": 3.508, "c": 6.998}, "sites": [["Ca", "1a", 0, 0, 0], ["Mg", "1b", 0, 0, 0.5], ["Ag", "2h", 0.5, 0.5, 0.2875]], "relaxed_in": "r²SCAN", "before_relaxation": {"source": "a calculated one from the Alexandria database", "space_group": "P4/mmm", "cell": {"a": 3.531, "c": 7.084}, "sites": [["Ca", "1a", 0, 0, 0], ["Mg", "1b", 0, 0, 0.5], ["Ag", "2h", 0.5, 0.5, 0.2871]]}}, "values": {"formation_energy_eV_per_atom": -0.227, "energy_above_hull_meV_per_atom": 32, "cohesive_energy_eV_per_atom": 2.61, "band_gap_eV": 0.0, "states_at_fermi_level_per_eV_per_atom": 0.4, "unenhanced_sommerfeld_coefficient_mJ_per_K2_per_mol_of_atoms": 0.95, "density_g_per_cm3": 5.4, "volume_Å3_per_atom": 21.53, "magnetic_order": "none", "dimensions_of_bonding": 3, "is_polar": false, "nearest_neighbours_Å": {"Mg–Ag": 2.89, "Ca–Ag": 3.19}, "neighbours": {"Ca": "8 Ag at 3.19 Å, 2 Mg at 3.50 Å and 4 Ca at 3.51 Å", "Mg": "8 Ag at 2.89 Å, 2 Ca at 3.50 Å and 4 Mg at 3.51 Å", "Ag": "4 Mg at 2.89 Å, 5 Ag (1 at 2.97 and 4 at 3.51 Å) and 4 Ca at 3.19 Å"}, "lowest_mixture_of_other_formulas": [{"formula": "CaAg", "space_group": "Pnma", "share_of_atoms": 0.5, "formation_energy_eV_per_atom": -0.308, "structure_is_by_analogy": true}, {"formula": "MgAg", "space_group": "Pm-3m", "share_of_atoms": 0.5, "formation_energy_eV_per_atom": -0.211, "structure_is_from": "the Materials Project"}], "energy_above_that_mixture_meV_per_atom": 32}, "notes_on_the_results": {"notes": ["The CaAg in the mixture lies 2 meV per atom below a measured form, which is in space group Cmcm (COD 1509163).", "The relaxed crystal is itself among the listed phases, one from Alexandria.", "No lower state came from starting with parallel or opposed spins."]}, "run_times": {"relaxation_and_ground_state": ["The learned potential PET-MAD, first guess at the structure, which DFT may not use (4 atoms): 16 s on 4 vCPUs (Intel Xeon).", "r²SCAN single point, 12 runs: from 5 s (4 atoms, 400 k-points, light settings) to 18 s (8 atoms, 250 k-points, spin-polarised, light settings) on 4 vCPUs (AMD EPYC), summing to 1.8 min.", "r²SCAN relaxation (4 atoms, 432 k-points, 7 steps): 14 s on 4 vCPUs (AMD EPYC).", "r²SCAN relaxation (4 atoms, 2,366 k-points, 6 steps): 9 s on 16 vCPUs (AMD EPYC).", "r²SCAN single point with band energies (4 atoms, 512 k-points, bands at 242 k-points): 10 s on 4 vCPUs (AMD EPYC).", "Together these used 12 vCPU-minutes."]}}